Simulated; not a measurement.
{"material": "amorphous Sn₇₃Ga₂₁Zr₆ oxide", "nominal_atomic_percent": {"Ga": 7.25, "O": 65.46, "Sn": 25.22, "Zr": 2.07}, "how_its_cells_were_made": "The learned potential PET-MAD-S 1.6 cooled 6 melts of about 100 atoms (starting temperature 2900 to 3800 K) at 64 to 84 K/ps, with its pressure corrected to DFT's, to 45% of their starting temperature, and then to 300 K in a few ps. VASP, in r²SCAN+rVV10 without spin, then relaxed each glass's atoms and volume at 0 K. Springs kept the hot anions from pairing. So fast a quench leaves more disorder than a real glass has, and the composition may really crystallise or unmix.", "cell": "Number 3 of 6. One cell's values scatter about the glass's.", "atoms_in_the_cell": {"Ga": 8, "O": 66, "Sn": 25, "Zr": 2}, "structure": {"method": "A learned potential's quench, last relaxed in r²SCAN+rVV10 by our DFT code.", "cubic_cell_side_angstrom": 10.701, "positions_angstrom": {"Ga": [[4.25, 8.47, 5.41], [0.98, 8.09, 5.64], [5.13, 8.19, 8.48], [7.15, 4.64, 2.25], [5.91, 5.25, 5.29], [7.81, 7.23, 7.4], [1.07, 4.77, 5.45], [4.76, 9.88, 0.02]], "O": [[9.36, 10.64, 3.76], [4.71, 6.75, 5.03], [8.01, 3.0, 6.57], [5.43, 4.69, 7.0], [2.67, 4.02, 6.46], [7.49, 6.18, 5.91], [4.47, 3.08, 8.8], [0.1, 9.99, 6.02], [6.43, 0.98, 8.03], [3.3, 10.15, 1.82], [10.21, 4.84, 4.24], [7.48, 1.07, 0.05], [8.77, 6.02, 8.45], [0.53, 7.04, 1.88], [3.01, 5.29, 1.93], [0.18, 6.68, 10.06], [10.06, 2.04, 5.22], [1.0, 1.51, 2.69], [2.12, 1.16, 5.36], [9.12, 1.23, 8.66], [10.64, 4.36, 6.78], [4.76, 0.98, 0.64], [3.77, 1.79, 3.15], [8.37, 6.19, 2.53], [0.74, 9.34, 0.59], [8.81, 9.15, 1.74], [5.3, 2.16, 5.76], [0.91, 7.0, 7.48], [6.18, 9.47, 9.51], [3.13, 3.2, 0.63], [5.22, 5.26, 10.38], [0.32, 4.01, 1.16], [5.47, 8.86, 6.78], [6.85, 1.3, 3.27], [6.13, 3.26, 1.63], [1.19, 9.55, 8.54], [7.51, 0.38, 5.65], [5.89, 6.14, 2.32], [7.24, 4.27, 4.18], [7.94, 7.24, 0.24], [7.61, 8.24, 4.12], [1.74, 6.43, 4.94], [2.61, 8.84, 6.22], [8.19, 9.02, 7.28], [2.63, 7.16, 0.14], [3.48, 7.65, 2.85], [3.73, 9.05, 9.37], [1.9, 4.97, 9.29], [1.83, 3.78, 4.03], [9.93, 1.32, 0.59], [8.28, 4.48, 0.59], [3.88, 0.5, 7.39], [9.98, 3.59, 9.07], [4.48, 4.35, 4.31], [5.3, 8.23, 0.85], [3.71, 6.78, 8.12], [1.22, 9.24, 3.83], [9.39, 9.52, 9.76], [4.81, 10.07, 4.58], [9.87, 7.66, 5.36], [6.42, 6.87, 8.54], [7.07, 3.57, 9.29], [2.0, 0.88, 10.32], [6.53, 9.99, 1.97], [0.84, 1.41, 7.96], [8.94, 2.52, 2.8]], "Sn": [[4.38, 6.52, 1.05], [3.3, 5.88, 3.83], [7.3, 5.61, 9.88], [3.44, 2.72, 4.95], [9.97, 2.47, 7.26], [9.85, 8.03, 0.48], [10.69, 5.43, 8.46], [6.2, 2.93, 7.58], [0.06, 3.34, 2.97], [3.6, 4.77, 8.09], [5.55, 0.17, 6.37], [2.03, 0.03, 7.1], [1.9, 8.62, 2.07], [5.01, 3.07, 0.08], [5.1, 0.36, 2.82], [8.79, 6.27, 4.4], [0.25, 0.21, 9.82], [2.13, 7.83, 8.92], [7.95, 2.28, 4.65], [1.41, 5.54, 0.66], [7.77, 10.48, 9.02], [8.72, 2.7, 10.36], [2.62, 1.44, 1.36], [0.54, 0.4, 4.33], [8.72, 9.46, 5.33]], "Zr": [[7.08, 7.97, 2.09], [8.32, 0.46, 1.93]]}}, "density": {"method": "The volume that VASP's r²SCAN+rVV10 gave after the learned potential's quench.", "known_error": "It was 4% from the measured density (root mean square) in 45 oxide glasses and dense films.", "g_per_cm3": 6.46}, "thermal_conductivity": {"method": "Calculated by the harmonic theory of Allen and Feldman, in r²SCAN+rVV10 without spin, by our plane-wave PAW DFT code. That relaxed the cell's atoms again at its volume, to 0.003 eV/Å, and found its force constants by perturbation theory, at 500 eV and Γ. They were interpolated to 4×4×4 wavevectors, with the long-ranged forces of the Born charges. A mode's diffusivity sums its couplings to the others by the heat flux, and we gave that sum's delta function a Gaussian's standard deviation of 1.1 meV, which is four spacings of the lower half of the modes. The modes have Bose–Einstein statistics, and the structure is frozen at every temperature. Anharmonicity, the long free paths of sound waves, any electrons' heat and a film's interfaces are left out.", "known_error": "It usually reads low, and it failed its check on films. For about 55 bulk oxide glasses at room temperature, it gave a median 0.8 of the measured value, and 0.65 to 1.1 for eight in ten. About a quarter of those were measured as diffusivities, which we multiplied by our own heat capacities. For 19 oxide and nitride films the median was 0.8 too, but that range was 0.5 to 1.6, and it predicted the changes between one laboratory's films no better than assuming none. In–Zn and In–Ga–Zn oxides read 0.45 to 0.75, and no oxide of Hf or Zr could be checked. Other temperatures are nearly unchecked, and the cold values can be much lower still, as Si₃N₄'s was at 100 K.", "at_300_k_w_per_m_k": 0.867, "along_x_y_and_z_at_300_k_w_per_m_k": [0.899, 0.904, 0.799], "by_temperature_w_per_m_k": {"100 K": 0.451, "150 K": 0.616, "200 K": 0.73, "250 K": 0.811, "300 K": 0.867, "400 K": 0.937, "500 K": 0.975, "600 K": 0.998}}, "dielectric_response": {"method": "Perturbation theory in r²SCAN+rVV10 by our DFT code, on a shifted 2×2×2 mesh, with the ions' part from the harmonic modes at Γ. One soft mode can dominate that part in a cell.", "known_error": "These weren't themselves checked against measurements. In 356 oxide cells both constants were a median 2% above those of a method in VASP, whose static constant erred by about 25% against measured oxides. That one was 1.6 to 1.8 times too high for five of nine films with much La or Zr, and only 0.4 to 0.6 of the four highest measured constants, those of Nb₂O₅, SrTa₂O₆, LaLuO₃ and a bismuth borate.", "electronic_dielectric_constant": 4.29, "static_dielectric_constant": 16.5, "mean_born_charges_e": {"Ga": 3.19, "O": -2.11, "Sn": 4.16, "Zr": 4.95}}, "run_times": ["r²SCAN+rVV10 relaxation, perturbation theory with a field and Allen–Feldman sums in our DFT code (101 atoms): 694 s on 16 vCPUs (AMD EPYC)."]}